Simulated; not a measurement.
{"formula": "BaSrZnN2", "space_group": "I4mm", "property": "effective masses", "method": {"name": "r²SCAN without spin–orbit coupling or phonons, as the bare bands' conductivity masses, averaged over each edge's carriers at 300 K", "program": "The DFT code and BoltzTraP2 26.3.1", "known_error": "In our tests against HSE06 with spin–orbit coupling, r²SCAN's mean masses were 8% off for the electrons of 12 semiconductors and 13% off for the holes of nine, which were mostly too light."}, "notes": ["A carrier's mass is the harmonic mean over directions.", "The distance to the next band is the least at one k-point, among the states within 0.1 eV of the edge.", "Coordinates of k are in the reciprocal axes of the conventional cell."], "structure": {"cell": {"a": 4.03, "c": 12.841}, "sites": [["Ba", "2a", 0, 0, 0], ["Sr", "2a", 0, 0, 0.3144], ["Zn", "2a", 0, 0, 0.6547], ["N", "2a", 0, 0, 0.5131], ["N", "2a", 0, 0, 0.7963]], "relaxed_in": "r²SCAN", "starting_structure": "a calculated one from the Open Quantum Materials Database"}, "values": {"electron_mass_mₑ": 0.72, "electron_masses_by_direction_mₑ": {"in the ab plane": 1.3, "along c": 0.38}, "electron_density_of_states_mass_mₑ": 1.5, "effective_density_of_conduction_states_at_300_K_per_cm3": 4.4e+19, "conduction_bottom_at": "zone-boundary point k = (0.5, 0.5, 0)", "distance_to_the_next_conduction_band_eV": 1.24, "hole_mass_mₑ": 0.98, "hole_masses_by_direction_mₑ": {"in the ab plane": 0.7, "along c": 5.2}, "hole_density_of_states_mass_mₑ": 2.2, "effective_density_of_valence_states_at_300_K_per_cm3": 8.1e+19, "valence_top_at": "Γ", "distance_to_the_next_valence_band_eV": 0.0}, "ground_state": {"method": "r²SCAN", "program": "dft", "energy_above_hull_meV_per_atom": 33, "magnetic_order": "none"}, "notes_on_the_results": {"notes": ["Two bands meet at the valence top.", "The remaining notes are on the crystal's structure and ground state.", "At its size, the gap in r²SCAN is typically 20 to 40% too narrow, by our tests, and can be under half the real one."]}, "run_times": {"this_property": ["r²SCAN single point with band energies, 7 runs (5 atoms, 243 k-points): from 8 s (bands at 1 k-point) to 26 s (bands at 245 k-points) on 4 vCPUs (AMD EPYC), summing to 2.1 min.", "BoltzTraP2, band interpolation and Boltzmann transport (5 atoms, 3 bands, 747 irreducible k-points): 32 s on 4 vCPUs (AMD EPYC).", "Together these used 11 vCPU-minutes."]}}